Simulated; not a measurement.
{"molecule": "BMe3(SMe2)", "what": "The cross section and rate for the ionisation of (dimethyl sulfide)trimethylboron by electrons, with its polarisability, in the gas", "formula": "C5H15BS", "ligands": {"Me": "methyl", "SMe2": "dimethyl sulfide"}, "about": "Each species is calculated as one molecule in vacuum, in its lowest form found. Molecules are chosen to fill series, and some have never been made.", "series": ["The ions of MMe3(SMe2), in the gas", "The ions of B(SMe2)X3, in the gas", "The ions of BMe3L (L neutral), in the gas"], "method": {"structure": "The lowest form found of the neutral, a singlet, from starts that the learned potential OrbMol-v2 proposed. It was relaxed in ωB97X-D3(BJ), in PySCF.", "cross_section": "The binary-encounter-Bethe (BEB) model of Kim and Rudd (Phys. Rev. A 50, 3954), a formula with no fitted constant, on the binding and kinetic energies of Hartree–Fock orbitals from PySCF 2.15.1. Those are in def2-TZVP. The level with the largest share (93%) of the orbital that ωB97X-D3(BJ)'s ion lacks is moved to ωB97M-V's vertical ionisation energy, as is any that lies above that, and the others keep Hartree–Fock's energies, which are often too deep. The rates depend strongly on those levels, so they're rougher than the peak. It's the total over all the ions that a collision gives, but leaves out excitation followed by autoionisation. Orbitals of like energies are listed together. Atoms beyond Ne have that basis uncontracted, and SBKJC core potentials, after Huo and Kim (Chem. Phys. Lett. 319, 576). Ionisation from those cores is left out.", "on_G₀W₀'s_levels": "The same sum, on ωB97X-D3(BJ)'s orbitals in that basis, with their binding energies from PySCF's G₀W₀ (density-fitted, by analytic continuation), and with no level moved. Each estimates a band of the photoelectron spectrum, without spin–orbit coupling, though beyond about 20 eV a real band often breaks up into satellites. Levels that DFT puts deeper than 40 eV only keep DFT's energies, and are marked so. A level's make-up is Löwdin's, in the free atoms' orbitals.", "dipole_and_polarisability": "ωB97M-V without its VV10 term, in PySCF, with all electrons in x2c-TZVPPall and diffuse functions. The polarisability is the electronic part alone, from the dipole in small static fields."}, "checks_against_measurements": ["On 13 measured peak cross sections of main-group molecules (etchants, CO2 and halides of Si, Ga, Ge and Sn), BEB on Hartree–Fock's levels is off by a mean of 1.54 Å² (20.6%), and it misses the limits that were set beforehand (20% in values, 50% in their differences, and 85% of those with the right sign). Its mean signed error is -9.8%, and its largest is 3.71 Å². Its differences between related molecules are 38% off, and 10 of the 11 that are clearly not zero have the right sign. On those 13, BEB on G₀W₀'s levels is off by 22.7%, and misses the limits too. On 7 more (alcohols, oxides of nitrogen and C2H2), which are too few to judge, the two are off by 12.5% and 20.6%, or 16.1% and 19.5% with a rough value for SiMe4.", "The rates, and the cross sections away from the peak, aren't checked.", "On 240 measured photoelectron bands up to 20 eV, of 50 small closed-shell molecules with no metal (matched in order), G₀W₀ is off by a mean of 0.24 eV (1.6%) and at most 1.0 eV, which passes the limit of 3% that was set beforehand. On 58 measured first bands of closed shells, many with heavy atoms, G₀W₀ is off by a mean of 0.15 eV (1.3%) and at most 0.5 eV, which passes the limit of 3% that was set beforehand. Radicals' aren't checked.", "On 16 measured polarisabilities (of hydrides, halides, three metallocenes and OsO4), ωB97M-V is off by a mean of 0.31 Å³ (3.6%), which passes the limit of 6% that was set beforehand, as do its trends. It had no case like this one, so this counts as unchecked."], "vertical_ionisation_energy_eV": {"ωB97M-V": 9.43, "PBE0-D3(BJ)": 9.17, "r²SCAN-D4": 8.98, "B2GP-PLYP-D3(BJ)": 9.43, "CCSD(T)": 9.58}, "Hartree–Fock_orbitals_[binding_eV,kinetic_eV,electrons]": [[10.3, 25.5, 2, "moved to the ionisation energy"], [10.8, 31.8, 4], [12.4, 26.6, 2], [13.2, 27.3, 2], [13.5, 26.3, 4], [14.5, 24.3, 2], [14.5, 26.9, 4], [14.9, 23.4, 2], [16.1, 27.6, 4], [16.5, 25.8, 2], [17.2, 24.0, 2], [17.6, 23.1, 2], [22.9, 25.9, 2], [24.1, 33.1, 4], [25.8, 31.1, 2], [26.6, 33.9, 2], [30.2, 21.3, 2], [205.2, 296.7, 2], [305.0, 435.9, 10]], "BEB_cross_section_Å²": {"10 eV": 0.0967, "12 eV": 0.704, "15 eV": 2.5, "20 eV": 7.15, "30 eV": 13.9, "50 eV": 19.4, "70 eV": 20.4, "100 eV": 19.7, "200 eV": 15.3, "500 eV": 8.84, "1000 eV": 5.32}, "its_peak": {"eV": 72, "Å²": 20.4}, "BEB_rate_coefficient_for_Maxwellian_electrons_m³_per_s": {"kT = 2 eV": {"value": 4.3e-16, "with_the_methods'_highest_and_lowest_ionisation_energies": [4.1e-16, 5e-16]}, "kT = 3 eV": {"value": 3.7e-15, "with_the_methods'_highest_and_lowest_ionisation_energies": [3.6e-15, 4e-15]}, "kT = 5 eV": {"value": 2.5e-14, "with_the_methods'_highest_and_lowest_ionisation_energies": [2.5e-14, 2.6e-14]}, "kT = 10 eV": {"value": 1.4e-13, "with_the_methods'_highest_and_lowest_ionisation_energies": [1.4e-13, 1.4e-13]}}, "on_G₀W₀'s_levels": {"G₀W₀_levels_[binding_eV,kinetic_eV,electrons,make-up]": [[9.7, 27.1, 2, "52% S 3p, 24% C 2p"], [10.0, 32.1, 4, "57% C 2p"], [11.8, 27.1, 2, "38% S 3p, 31% C 2p"], [12.6, 27.4, 4, "57% C 2p, 40% H 1s"], [12.7, 26.9, 2, "58% C 2p, 38% H 1s"], [13.6, 25.4, 4, "57% C 2p, 32% H 1s"], [13.7, 29.1, 2, "56% C 2p, 25% H 1s"], [14.0, 24.0, 2, "54% C 2p, 28% H 1s"], [14.7, 29.4, 2, "57% C 2p, 20% H 1s"], [15.1, 26.9, 2, "60% C 2p, 36% H 1s"], [15.5, 26.2, 2, "54% C 2p, 25% H 1s"], [16.2, 23.6, 4, "53% C 2p, 26% H 1s"], [20.5, 27.8, 2, "27% H 1s, 24% C 2s"], [21.1, 33.6, 4, "48% C 2s, 36% H 1s"], [22.4, 31.6, 2, "47% C 2s, 31% H 1s"], [23.6, 34.8, 2, "52% C 2s, 34% H 1s"], [26.0, 21.0, 2, "37% S 3s, 30% C 2s"], [184.9, 296.3, 2, "99% B 1s", "DFT's"], [279.1, 435.5, 10, "99% C 1s", "DFT's"]], "BEB_cross_section_Å²": {"10 eV": 0.0392, "12 eV": 0.913, "15 eV": 3.36, "20 eV": 8.74, "30 eV": 16.3, "50 eV": 21.9, "70 eV": 22.8, "100 eV": 21.8, "200 eV": 16.8, "500 eV": 9.64, "1000 eV": 5.78}, "its_peak": {"eV": 68, "Å²": 22.8}, "BEB_rate_coefficient_for_Maxwellian_electrons_m³_per_s": {"kT = 2 eV": 5.5e-16, "kT = 3 eV": 4.7e-15, "kT = 5 eV": 3.1e-14, "kT = 10 eV": 1.6e-13}, "agreement": "Its first level, at 9.74 eV, is 3% above ωB97M-V's vertical ionisation energy. Its peak is 12% above that on Hartree–Fock's levels, and its rate at kT = 3 eV is 27% above theirs."}, "in_ωB97M-V": {"dipole_moment_D": 4.06, "mean_polarisability_Å³": 15.4}, "atoms_in_ωB97X-D3(BJ)_Å": "B 0.000 0.000 0.000; C 1.152 -0.156 -1.125; H 1.744 0.760 -1.300; H 1.858 -0.981 -0.926; H 0.663 -0.390 -2.088; C -0.924 1.315 -0.154; H -1.522 1.193 -1.075; H -0.363 2.257 -0.282; H -1.654 1.461 0.661; C -0.810 -1.365 0.312; H -1.557 -1.276 1.120; H -0.157 -2.224 0.550; H -1.374 -1.646 -0.595; C 1.941 1.805 1.572; S 1.128 0.219 1.724; C -0.044 0.585 3.025; H 1.207 2.590 1.348; H 2.485 2.037 2.498; H 2.654 1.724 0.741; H -0.662 -0.311 3.165; H 0.491 0.810 3.958; H -0.686 1.428 2.734", "run_times": ["ωB97X-D3(BJ) relaxations of a neutral species, with its vibrations, and its single points in four functionals and with spin–orbit coupling, and its ions at that structure, its Hartree–Fock orbitals and its dipole in small fields, in PySCF (22 atoms): 711 s on 8 vCPUs (AMD EPYC).", "ωB97X-D3(BJ) single points of a neutral and its cation, with the neutral's Hartree–Fock orbitals and G0W0 levels, in PySCF (22 atoms): 98 s on 8 vCPUs (AMD EPYC)."]}